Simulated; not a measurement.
{"material": "amorphous Si₈₂La₁₂Al₆ oxynitride with 48% N", "nominal_atomic_percent": {"Al": 2.36, "La": 4.72, "N": 29.1, "O": 31.53, "Si": 32.28}, "how_its_cells_were_made": "The learned potential PET-MAD-S 1.6 cooled 6 melts of about 100 atoms (starting temperature 3700 to 4000 K) at 82 to 88 K/ps, with its pressure corrected to DFT's, to 45% of their starting temperature, and then to 300 K in a few ps. VASP, in r²SCAN+rVV10 without spin, then relaxed each glass's atoms and volume at 0 K. Springs kept the hot anions from pairing. So fast a quench leaves more disorder than a real glass has, and the composition may really crystallise or unmix.", "cell": "Number 5 of 6. One cell's values scatter about the glass's.", "atoms_in_the_cell": {"Al": 3, "La": 4, "N": 29, "O": 31, "Si": 32}, "structure": {"method": "A learned potential's quench, last relaxed in r²SCAN+rVV10 by our DFT code.", "cubic_cell_side_angstrom": 10.635, "positions_angstrom": {"Al": [[3.67, 9.94, 3.37], [8.02, 9.83, 6.85], [0.27, 0.22, 6.99]], "La": [[3.62, 0.33, 7.45], [9.58, 1.98, 2.82], [1.96, 3.49, 9.16], [9.27, 6.0, 10.59]], "N": [[4.23, 2.4, 6.36], [6.81, 3.71, 6.84], [1.65, 4.41, 6.95], [7.35, 8.6, 8.2], [10.32, 8.48, 1.88], [6.52, 10.39, 5.83], [4.27, 5.27, 6.12], [1.16, 9.75, 5.78], [2.14, 8.61, 3.39], [0.69, 0.33, 3.26], [3.0, 6.65, 8.23], [0.83, 1.75, 5.92], [6.3, 7.47, 5.67], [7.76, 8.56, 0.51], [6.39, 10.54, 10.52], [5.0, 8.34, 9.83], [3.13, 0.61, 4.56], [10.25, 5.71, 2.2], [8.83, 0.16, 1.45], [8.22, 6.15, 6.45], [5.8, 6.4, 8.18], [7.07, 4.22, 9.57], [8.22, 6.87, 3.53], [3.88, 9.81, 1.51], [3.81, 1.1, 9.94], [7.38, 4.78, 1.7], [0.35, 1.76, 10.02], [3.81, 7.06, 1.59], [4.47, 8.79, 7.08]], "O": [[6.08, 1.78, 8.65], [2.32, 5.56, 10.53], [5.01, 5.56, 10.53], [4.59, 4.02, 8.45], [8.15, 1.28, 4.29], [9.3, 0.12, 7.44], [10.15, 9.59, 10.01], [3.36, 3.22, 3.89], [8.66, 2.35, 8.61], [1.38, 10.6, 8.44], [5.99, 2.43, 0.63], [8.67, 8.71, 5.64], [3.75, 4.14, 1.5], [8.66, 2.83, 0.54], [5.53, 1.68, 4.04], [3.03, 1.65, 1.82], [1.99, 7.01, 5.81], [6.02, 5.32, 4.02], [2.46, 8.23, 10.31], [6.57, 10.37, 2.82], [0.35, 6.86, 9.37], [4.87, 9.21, 4.27], [2.1, 5.77, 3.18], [9.62, 3.74, 6.5], [1.54, 10.43, 0.68], [1.29, 3.53, 2.14], [8.25, 4.29, 4.39], [4.05, 6.97, 4.22], [10.62, 7.49, 4.38], [10.32, 4.18, 9.64], [0.45, 4.1, 4.42]], "Si": [[5.16, 6.2, 5.03], [0.93, 9.57, 2.39], [2.99, 7.1, 3.06], [4.49, 7.61, 8.29], [8.05, 7.35, 5.15], [4.09, 2.0, 4.73], [3.71, 5.57, 0.8], [4.98, 3.81, 6.8], [7.25, 10.23, 1.37], [7.16, 3.59, 0.6], [1.28, 8.25, 5.04], [7.48, 5.27, 3.27], [7.2, 2.94, 8.34], [3.14, 0.48, 0.73], [9.85, 7.16, 2.98], [5.48, 9.04, 5.72], [8.23, 4.45, 6.04], [0.78, 4.85, 3.02], [3.89, 8.42, 0.51], [0.54, 3.5, 5.97], [6.72, 0.57, 4.29], [2.65, 5.79, 6.72], [9.3, 9.34, 0.74], [2.87, 3.12, 2.38], [9.65, 2.71, 9.85], [1.91, 6.91, 9.53], [7.05, 7.12, 7.35], [6.67, 8.96, 9.79], [5.52, 1.31, 10.14], [5.64, 5.07, 9.17], [1.44, 0.55, 4.78], [0.61, 0.13, 9.88]]}}, "density": {"method": "The volume that VASP's r²SCAN+rVV10 gave after the learned potential's quench.", "known_error": "It was 4% from the measured density (root mean square) in 45 oxide glasses and dense films.", "g_per_cm3": 3.37}, "thermal_conductivity": {"method": "Calculated by the harmonic theory of Allen and Feldman, in r²SCAN+rVV10 without spin, by our plane-wave PAW DFT code. That relaxed the cell's atoms again at its volume, to 0.003 eV/Å, and found its force constants by perturbation theory, at 500 eV and Γ. They were interpolated to 4×4×4 wavevectors, with the long-ranged forces of the Born charges. A mode's diffusivity sums its couplings to the others by the heat flux, and we gave that sum's delta function a Gaussian's standard deviation of 1.6 meV, which is four spacings of the lower half of the modes. The modes have Bose–Einstein statistics, and the structure is frozen at every temperature. Anharmonicity, the long free paths of sound waves, any electrons' heat and a film's interfaces are left out.", "known_error": "It usually reads low, and it failed its check on films. For about 55 bulk oxide glasses at room temperature, it gave a median 0.8 of the measured value, and 0.65 to 1.1 for eight in ten. About a quarter of those were measured as diffusivities, which we multiplied by our own heat capacities. For 19 oxide and nitride films the median was 0.8 too, but that range was 0.5 to 1.6, and it predicted the changes between one laboratory's films no better than assuming none. In–Zn and In–Ga–Zn oxides read 0.45 to 0.75, and no oxide of Hf or Zr could be checked. Other temperatures are nearly unchecked, and the cold values can be much lower still, as Si₃N₄'s was at 100 K.", "at_300_k_w_per_m_k": 0.989, "along_x_y_and_z_at_300_k_w_per_m_k": [0.878, 1.04, 1.05], "by_temperature_w_per_m_k": {"100 K": 0.39, "150 K": 0.61, "200 K": 0.775, "250 K": 0.897, "300 K": 0.989, "400 K": 1.11, "500 K": 1.19, "600 K": 1.24}}, "dielectric_response": {"method": "Perturbation theory in r²SCAN+rVV10 by our DFT code, on a shifted 2×2×2 mesh, with the ions' part from the harmonic modes at Γ. One soft mode can dominate that part in a cell.", "known_error": "These weren't themselves checked against measurements. In 356 oxide cells both constants were a median 2% above those of a method in VASP, whose static constant erred by about 25% against measured oxides. That one was 1.6 to 1.8 times too high for five of nine films with much La or Zr, and only 0.4 to 0.6 of the four highest measured constants, those of Nb₂O₅, SrTa₂O₆, LaLuO₃ and a bismuth borate.", "electronic_dielectric_constant": 3.46, "static_dielectric_constant": 9.07, "mean_born_charges_e": {"Al": 2.69, "La": 4.02, "N": -2.34, "O": -1.96, "Si": 3.26}}, "run_times": ["r²SCAN+rVV10 relaxation, perturbation theory with a field and Allen–Feldman sums in our DFT code (99 atoms): 375 s on 16 vCPUs (AMD EPYC)."]}